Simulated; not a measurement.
{"formula": "NaBi2RhO6", "space_group": "R3", "property": "Bader charges", "method": {"name": "r²SCAN, with Bader's analysis of the density", "program": "our DFT code", "known_error": "In our tests on over 100 crystals, our DFT code's and VASP's mean charges of an element differed by 0.01 e in the median, and by about 0.3 e at most, in perchlorates, where our DFT code's match a calculation with all the electrons."}, "notes": ["Sites are numbered by element in the order of the structure's list, and are given only where an element's atoms differ by 0.05 e or more.", "A Bader charge is not an oxidation state: in a salt it's usually smaller, and in an alloy it also counts how the atoms share the space.", "Our own script averages the atoms' charges, and gives any maximum of the density on a bond between two like atoms of a non-metal or metalloid to those atoms.", "The values leave out spin–orbit coupling."], "caution": "The crystal's structure or ground state is in some doubt; see the notes after the results.", "structure": {"cell": {"a": 5.567, "c": 15.211}, "sites": [["Na", "3a", 0, 0, 0], ["Bi", "3a", 0, 0, 0.2101], ["Bi", "3a", 0, 0, 0.7275], ["Rh", "3a", 0, 0, 0.5228], ["O", "9b", 0.0467, 0.3362, 0.1198], ["O", "9b", 0.0515, 0.6717, 0.2696]], "relaxed_in": "r²SCAN", "starting_structure": "a calculated one from the Alexandria database"}, "values": {"mean_charges_e": {"Na": 0.87, "Bi": 2.14, "Rh": 1.51, "O": -1.11}, "charges_of_unlike_sites_e": {"Bi1": 2.29, "Bi2": 1.98}, "mean_basin_volumes_Å3": {"Na": 7.8, "Bi": 16.8, "Rh": 11.3, "O": 13.9}}, "ground_state": {"method": "r²SCAN", "program": "our DFT code", "energy_above_hull_meV_per_atom": 29, "magnetic_order": "none"}, "notes_on_the_results": {"notes": ["The remaining notes are on the crystal's structure and ground state.", "In r²SCAN, a gap as narrow as this crystal's is often half the real one, or less."]}, "run_times": {"this_property": ["Our DFT code, r²SCAN single point with Bader charges (10 atoms, 320 k-points): 21 s on 4 vCPUs (Intel Xeon)."]}}